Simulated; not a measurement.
{"formula": "AgIn3P2Se2", "space_group": "P-4m2", "property": "Seebeck coefficient against doping and temperature", "of": {"carriers": "electrons"}, "method": {"name": "Boltzmann equation at a constant relaxation time, on HSE06's bands with spin–orbit coupling, as our own script fitted them to its levels and r²SCAN's", "program": "The DFT code and BoltzTraP2 26.3.1", "known_error": "In our tests on 16 doped crystals with gaps under 1 eV in r²SCAN, it missed 66 measured coefficients by 20 μV/K in the median, and nine in ten by under 70. Our checks add no k-points between the lines that a note describes, so a value can occasionally be off by several times what they show, above all where many bands cross near an edge, as in a supercell."}, "notes": ["Each mass is that of one parabolic band with as many electrons and the same conductivity or Seebeck coefficient.", "The values without an axis are for grains of all orientations side by side.", "While one sign of carrier conducts, the coefficient depends on how the relaxation time changes with energy, and not on its length. The second set of values has scattering in proportion to the density of states, which in doped crystals missed measurements by more, nearly always falling short, and sometimes had the wrong sign.", "The highest power factor is sought among the dopings of 10¹⁷ to 10²¹ per cm³ that give the coefficient the carriers' own sign, and leave the Fermi level within 0.5 eV of the gap.", "Doping only moves the Fermi level in the static crystal's bands, which is crude at 10²¹ per cm³. Phonon drag and polarons are left out, and whether the crystal can be so doped or so heated isn't calculated.", "The remaining notes are on the crystal's structure and ground state.", "r²SCAN+rVV10 puts Cu's and Ag's filled d levels too high, so such a compound's gap is typically 0.6 to 1.1 eV too narrow, and can close."], "caution": "Some of these results are doubtful; see the notes after them.", "structure": {"cell": {"a": 4.175, "c": 12.172}, "sites": [["Ag", "1a", 0, 0, 0], ["In", "1d", 0, 0, 0.5], ["In", "2f", 0.5, 0.5, 0.2597], ["P", "2g", 0, 0.5, 0.3795], ["Se", "2g", 0, 0.5, 0.8686]], "relaxed_in": "r²SCAN+rVV10", "starting_structure": "a calculated one, made by putting other elements into a structure from the Materials Project or the Crystallography Open Database and relaxing it with the learned potential PET-OMat"}, "values": {"net_doping_per_cm3": [1e+18, 1e+19, 1e+20, 1e+21], "seebeck_coefficient_microvolt_per_K": {"300 K": [-197, -64, null, null], "600 K": [-286, -120, null, null], "900 K": [-343, -166, null, null]}, "seebeck_coefficient_with_scattering_by_density_of_states_microvolt_per_K": {"300 K": [-148, -31, null, null], "600 K": [-228, -68, null, null], "900 K": [-278, -103, null, null]}, "seebeck_coefficient_by_axis_microvolt_per_K": {"a": {"300 K": [-196, -64, null, null], "600 K": [-286, -120, null, null], "900 K": [-342, -166, null, null]}, "c": {"300 K": [-197, -65, null, null], "600 K": [-287, -121, null, null], "900 K": [-344, -167, null, null]}}, "conductivity_over_relaxation_time_1e18_per_ohm_m_s": {"300 K": [0.28, 2.3, null, null], "600 K": [0.25, 2.2, null, null], "900 K": [0.23, 2.1, null, null]}, "conductivity_over_relaxation_time_by_axis_1e18_per_ohm_m_s": {"a": {"300 K": [0.29, 2.4, null, null], "600 K": [0.26, 2.3, null, null], "900 K": [0.23, 2.1, null, null]}, "c": {"300 K": [0.26, 2.2, null, null], "600 K": [0.23, 2.1, null, null], "900 K": [0.21, 1.9, null, null]}}, "undoped_seebeck_coefficient_microvolt_per_K": {"600 K": -596, "900 K": -397}, "undoped_seebeck_coefficient_with_scattering_by_density_of_states_microvolt_per_K": {"600 K": -758, "900 K": -489}, "undoped_seebeck_coefficient_by_axis_microvolt_per_K": {"a": {"600 K": -558, "900 K": -361}, "c": {"600 K": -688, "900 K": -483}}, "undoped_conductivity_over_relaxation_time_1e18_per_ohm_m_s": {"600 K": 0.00053, "900 K": 0.021}, "undoped_conductivity_over_relaxation_time_by_axis_1e18_per_ohm_m_s": {"a": {"600 K": 0.00056, "900 K": 0.022}, "c": {"600 K": 0.00047, "900 K": 0.018}}, "undoped_carriers_of_each_sign_per_cm3": {"600 K": 1900000000000000.0, "900 K": 8.2e+16}, "fermi_level_above_the_conduction_band_bottom_eV": {"300 K": [0.02, 0.16, null, null], "600 K": [-0.03, 0.14, null, null], "900 K": [-0.11, 0.11, null, null]}, "conductivity_mass_in_electron_masses": {"300 K": [0.1, 0.12, null, null], "600 K": [0.11, 0.13, null, null], "900 K": [0.13, 0.14, null, null]}, "seebeck_mass_in_electron_masses": {"300 K": [0.093, 0.1, null, null], "600 K": [0.098, 0.1, null, null], "900 K": [0.1, 0.11, null, null]}, "highest_power_factor_over_relaxation_time_1e10_W_per_m_K2_s": {"300 K": 1.2, "600 K": 3.2, "900 K": 5.8}, "doping_at_that_power_factor_per_cm3": {"300 K": 2e+18, "600 K": 8e+18, "900 K": 2e+19}, "seebeck_coefficient_at_that_power_factor_microvolt_per_K": {"300 K": -135, "600 K": -134, "900 K": -132}, "gap_of_these_bands_eV": 0.92}, "ground_state": {"method": "r²SCAN+rVV10", "program": "dft", "energy_above_hull_meV_per_atom": 12, "magnetic_order": "none"}, "notes_on_the_results": {"notes": ["The bands are r²SCAN's, corrected by a fit to HSE06's own levels at 49 k-points. Near the edges the fit misses a point that is left out of it by about 2 meV, on average.", "The bands have a gap of 0.92 eV, against a gap of 0.44 eV in r²SCAN with spin–orbit coupling. HSE06 was made self-consistent on a thin k-mesh, which can widen a narrow gap by about 0.05 eV.", "The sums count the calculated bands' states within 1.2 eV of the band edges, with BoltzTraP2's limit on the Fermi function's argument (fd._FD_XMAX) set to 60. For the second set, our script finds the mean squared velocity at each energy in bins of 0.005 meV, on up to eight randomly shifted k-meshes.", "BoltzTraP2 interpolated the bands from 367 k-points that symmetry leaves distinct, and misses further points near the edges by about 1 meV. The crystal's lattice planes lie up to 12.2 Å apart, so each k-point near a band edge was put on a line of 12 across the zone, at right angles to those planes. As a check, the sums were repeated with lines of half as many, and with a Fourier series that is smoother from one line to the next, each time with other random shifts. That changes the given tables of Seebeck coefficients and conductivities by 3% or less, with a coefficient's size taken as at least 86 μV/K and at most 500.", "The undoped values hang on the gap, and the coefficient above all on the assumption that electrons and holes have the same relaxation time. At 600 and 900 K they hold only for a perfect crystal, since a real one's defects can outnumber so few carriers. At 300 K so few carriers cross the gap that they aren't given.", "A null Seebeck coefficient at one doping is where the Fermi level would lie over 0.5 eV beyond the gap, which wasn't calculated."]}, "run_times": {"this_property": ["r²SCAN single point, 2 runs (8 atoms): 8 s (50 k-points) and 14 s (243 k-points) on 4 vCPUs (AMD EPYC).", "r²SCAN single point with band energies, 2 runs (8 atoms, 128 k-points): 12 s (bands at 3 k-points) and 20 s (bands at 78 k-points) on 4 vCPUs (AMD EPYC).", "r²SCAN+SOC single point with band energies, 7 runs (8 atoms, 100 k-points): from 10 s (bands at 8 k-points) to 37 s (bands at 93 k-points) on 16 vCPUs, summing to 3.2 min.", "r²SCAN+SOC single point with band energies (8 atoms, 100 k-points, bands at 6 k-points): 28 s on 4 vCPUs (AMD EPYC).", "Gaussian-process model of a hybrid's correction to the bands, 3 runs: 1 to 2 s each on 4 vCPUs (AMD EPYC), summing to 5 s.", "HSE06+SOC single point with band energies, 2 runs (8 atoms, 16 k-points, light settings): 2.7 min (bands at 19 k-points) and 7.4 min (bands at 24 k-points) on 16 vCPUs (AMD EPYC).", "BoltzTraP2, band interpolation and Boltzmann transport, 3 runs (8 atoms, 12 bands): from 28 s (367 irreducible k-points) to 43 s (304 irreducible k-points) on 4 vCPUs (AMD EPYC), summing to 1.9 min.", "Together these used 3.8 vCPU-hours."]}}